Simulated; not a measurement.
{"formula": "Cu6SnGe", "space_group": "P-6m2", "property": "electric field gradients and quadrupole couplings", "method": {"name": "r²SCAN", "program": "dft", "known_error": "In our tests on 74 crystals, 83 quadrupole couplings of various elements lay typically 10% from the measured ones, and within 25% four times in five, though small ones can be far off."}, "notes": ["The gradients are for atoms at rest. Vzz is the tensor's principal value of largest size. A coupling is the size of eQVzz/h, for the isotope's tabulated quadrupole moment Q (Stone, IAEA, INDC(NDS)-0833, 2021). A site's number counts its element's sites in the structure's order.", "Spin–orbit coupling is left out, which can move the gradients at and beside Sn. In our tests it moved some heavy elements' by next to nothing, and Bi's in Bi₂Se₃ by over half.", "The remaining notes are on the crystal's structure and ground state.", "r²SCAN puts grey tin, the reference for Sn, about 0.1 eV per atom too far below white tin, the metal (against the real difference in Mehl et al., arXiv:2010.07168). So a metal's formation energy can be about 0.1 eV too high for each Sn atom, as our fit to measured intermetallics also finds, with a wide scatter. That changes its energy above the hull only where elemental Sn is a competing phase."], "caution": "Some of these results are doubtful; see the notes after them.", "values": {"sites": {"Cu1": {"Vzz_1e21_V_per_m2": 0.44, "asymmetry": 0.37, "Vzz_axis": "at right angles to c (towards a neighbouring Sn)", "isotope": "63Cu", "quadrupole_coupling_size_MHz": 2.32, "highest_NQR_line_MHz": 1.19}, "Cu2": {"Vzz_1e21_V_per_m2": 0.51, "asymmetry": 0.58, "Vzz_axis": "at right angles to c (towards a neighbouring Ge)", "isotope": "63Cu", "quadrupole_coupling_size_MHz": 2.7, "highest_NQR_line_MHz": 1.43}, "Sn": {"Vzz_1e21_V_per_m2": null}, "Ge": {"Vzz_1e21_V_per_m2": -1.39, "asymmetry": 0.0, "isotope": "73Ge", "quadrupole_coupling_size_MHz": 6.6, "highest_NQR_line_MHz": 1.1}}}, "structure": {"cell": {"a": 5.383, "c": 4.224}, "sites": [["Cu", "3j", 0.5025, 0.4975, 0], ["Cu", "3k", 0.8235, 0.1765, 0.5], ["Sn", "1a", 0, 0, 0], ["Ge", "1d", "1/3", "2/3", 0.5]], "relaxed_in": "r²SCAN", "starting_structure": "a calculated one from the Alexandria database"}, "ground_state": {"method": "r²SCAN", "program": "dft", "energy_above_hull_meV_per_atom": 43, "magnetic_order": "none"}, "notes_on_the_results": {"notes": ["In 10²¹ V/m², Vzz comes out as under 0.005 in size at Sn. That isn't given as a value, since it changes much with the k-points.", "By Löwdin's projections, Cu1's d orbitals hold 9.77 electrons, and dxy + dx²−y² − (dxz + dyz)/2 − dz² is +0.01, with z along the axis of Vzz; Cu2's d orbitals hold 9.77 electrons, and dxy + dx²−y² − (dxz + dyz)/2 − dz² is +0.01, with z along the axis of Vzz. These counts move charge from anions to cations, so they compare only between sites with like neighbours, and to about 0.03 electron. A positive imbalance makes Vzz more positive, but uneven p orbitals, which aren't counted, often outweigh it.", "At Ge, a coarser mesh of k-points may change the gradient by up to a quarter, or by 0.04 × 10²¹ V/m² where it is small.", "The remaining notes are on the crystal's structure and ground state.", "Another structure of this formula, one from the Materials Project in space group Pmm2, lies 7 meV per atom below the crystal."]}, "run_times": {"this_property": ["r²SCAN single point with electric field gradients (8 atoms, 4,275 k-points): 14 s on 16 vCPUs (AMD EPYC).", "r²SCAN single point with electric field gradients (8 atoms, 2,160 k-points): 74 s on 4 vCPUs (Intel Xeon).", "r²SCAN single point (8 atoms, 972 k-points): 62 s on 4 vCPUs (Intel Xeon).", "Together these used 13 vCPU-minutes."]}}